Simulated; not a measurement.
{"formula": "C23H30O9", "space_group": "P1", "property": "spin–orbit splittings at the band edges", "method": {"name": "r²SCAN with spin–orbit coupling", "program": "dft", "known_error": "In our tests on 11 semiconductors with no atom heavier than tellurium, r²SCAN's split-off energies were typically 5% under the measured ones (in Carrier and Wei, arXiv:cond-mat/0403409), while its gaps are usually too narrow, and its spin splittings have had only one test against measurement (Sakano et al., arXiv:1205.3005)."}, "notes": ["The bands, and so the gap, were made self-consistent with spin–orbit coupling, with no atom moved.", "Coordinates of k are in the reciprocal axes of the conventional cell.", "The remaining notes are on the crystal's structure and ground state.", "In a crystal of molecules, the gap in r²SCAN+rVV10 was typically 35 to 45% narrower than by G₀W₀ in our tests."], "caution": "The crystal's structure or ground state is in some doubt; see the notes after the results.", "values": {"r²SCAN_gap_without_the_coupling_eV": 4.05, "r²SCAN_gap_with_the_coupling_eV": 4.05, "valence_top_at": "Γ", "conduction_bottom_at": "zone-boundary point k = (0.5, 0.5, 0)", "valence_spin_splitting_meV": 0, "valence_spin_splitting_coefficient_α_eV_Å": "under 0.05", "conduction_spin_splitting_meV": 0, "conduction_spin_splitting_coefficient_α_eV_Å": "under 0.05"}, "structure": {"cell": {"a": 8.073, "b": 8.246, "c": 9.524, "alpha": 68.88, "beta": 76, "gamma": 69.11}, "sites": [["C", "1a", 0, 0, 0], ["C", "1a", -0.0357, 0.8465, 0.7129], ["C", "1a", 0.0025, 0.3354, 0.1699], ["C", "1a", 0.124, 0.6295, 0.3057], ["C", "1a", 0.1614, 0.7598, 0.7056], ["C", "1a", 0.1994, 0.2695, 0.1235], ["C", "1a", 0.2411, 0.5919, 0.6939], ["C", "1a", 0.2495, 0.4762, 0.406], ["C", "1a", 0.4335, 0.502, 0.6712], ["C", "1a", 0.4962, 0.824, 0.9388], ["C", "1a", 0.4845, 0.4132, 0.547], ["C", "1a", 0.5116, 1.0127, 0.8728], ["C", "1a", 0.5059, 0.5613, 0.8848], ["C", "1a", 0.5181, 0.9383, 0.3994], ["C", "1a", 0.555, 0.4908, 0.7519], ["C", "1a", 0.6028, 0.0867, 0.3177], ["C", "1a", 0.6772, 0.3778, 0.478], ["C", "1a", 0.7271, 0.2899, 0.3517], ["C", "1a", 0.7509, 0.4039, 0.716], ["C", "1a", 0.809, 0.3695, 0.5642], ["C", "1a", 0.909, 0.5162, 0.0682], ["C", "1a", 0.9214, 0.2375, 0.2937], ["C", "1a", 0.9666, 0.1735, 0.8718], ["H", "1a", 0.0014, 0.1076, 0.3609], ["H", "1a", -0.0186, 0.6138, 0.0486], ["H", "1a", 0.0478, 1.0217, 0.0875], ["H", "1a", 0.1069, 0.8949, 0.9594], ["H", "1a", 0.0192, 0.5845, 0.2927], ["H", "1a", 0.0658, 0.741, 0.356], ["H", "1a", 0.1575, 0.5163, 0.6885], ["H", "1a", 0.2005, 0.6808, 0.1973], ["H", "1a", 0.2276, 0.2878, 0.0015], ["H", "1a", 0.2428, 0.8414, 0.7039], ["H", "1a", 0.2584, 0.1268, 0.184], ["H", "1a", 0.2683, 0.3487, 0.1458], ["H", "1a", 0.3662, 0.5757, 0.9326], ["H", "1a", 0.3786, 0.1044, 0.8465], ["H", "1a", 0.3798, 1.0037, 0.4395], ["H", "1a", 0.4501, 0.2855, 0.5893], ["H", "1a", 0.5506, 0.0505, 0.9556], ["H", "1a", 0.5187, 0.8666, 0.3231], ["H", "1a", 0.5896, 0.4725, 0.9741], ["H", "1a", 0.6041, 1.0272, 0.7681], ["H", "1a", 0.5828, 0.8434, 0.4981], ["H", "1a", 0.6486, 0.3849, 0.2604], ["H", "1a", 0.8265, 0.4877, 0.7223], ["H", "1a", 0.7709, 0.5736, 0.1122], ["H", "1a", 0.9141, 0.5045, -0.0439], ["H", "1a", 0.8803, 0.957, 0.0476], ["H", "1a", 0.8972, 0.7609, 0.6982], ["H", "1a", 0.9312, 0.978, 0.6248], ["H", "1a", 0.9051, 0.8743, 0.821], ["H", "1a", 0.9483, 0.2918, 0.5435], ["O", "1a", 0.0758, 0.255, 0.8076], ["O", "1a", 0.2414, 0.3218, 0.463], ["O", "1a", 0.3765, 0.5336, 0.4273], ["O", "1a", 0.4498, 0.7534, 0.0714], ["O", "1a", 0.5337, 0.7404, 0.8317], ["O", "1a", 0.6127, 0.1648, 0.1827], ["O", "1a", 0.6646, 0.1303, 0.4155], ["O", "1a", 0.7481, 0.5269, 0.4398], ["O", "1a", 0.8001, 0.2305, 0.8348]], "relaxed_in": "r²SCAN+rVV10", "starting_structure": "a measured one from the Crystallography Open Database"}, "ground_state": {"method": "r²SCAN+rVV10", "program": "dft", "energy_above_hull_meV_per_atom": 208, "magnetic_order": "none"}, "notes_on_the_results": {"notes": ["Without the coupling, neither edge is a threefold level that lies clear of the other bands, so no split-off energy is given.", "Spins at the valence edge: the band's two branches lie within 1 meV of each other. Near Γ they have no splitting that is linear in k, or one with a coefficient under 0.05 eV Å.", "Spins at the conduction edge: the band's two branches lie within 1 meV of each other. Near the zone-boundary point k = (0.5, 0.5, 0) they have no splitting that is linear in k, or one with a coefficient under 0.05 eV Å.", "The remaining notes are on the crystal's structure and ground state.", "The crystal's relaxation moved far from the starting structure.", "Its volume ends 12% smaller and its cell's c ends 7% shorter than in the measured structure from which it began. The calculation leaves out thermal and zero-point expansion."]}, "run_times": {"this_property": ["r²SCAN single point, 2 runs (62 atoms): 10 s (3×3×3 k-mesh) and 35 s (80 k-points) on 16 vCPUs.", "r²SCAN single point with band energies, 2 runs (62 atoms, 3×3×3 k-mesh): 23 s (bands at 44 k-points) and 38 s (bands at 97 k-points) on 16 vCPUs (AMD EPYC).", "r²SCAN+SOC single point with band energies (62 atoms, 3×3×3 k-mesh, with a search for the band edges over many further k-points): 3.3 min on 16 vCPUs (Intel Xeon).", "Together these used 81 vCPU-minutes."]}}